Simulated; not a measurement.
{"formula": "Ba2CdPuS5", "space_group": "Cmc2_1", "property": "band gap", "method": {"name": "HSE06, without phonons or spin–orbit coupling", "program": "dft", "known_error": "We have no test on such magnets, and in our tests on four magnetic dioxides of actinides HSE06 missed the measured gap by 0.3 eV on average."}, "notes": ["The least direct gap is taken within one spin.", "HSE06 with spin–orbit coupling isn't set up here for magnets.", "Spin–orbit coupling, which is left out, splits a partly filled f shell, and may change this gap markedly.", "Coordinates of k are in the reciprocal axes of the conventional cell.", "The remaining notes are on the crystal's structure and ground state.", "A partly filled 5f shell has several states in r²SCAN, and a calculation can end in one that is up to 0.1 eV per atom above the lowest, with another gap and another ranking of the magnetic orders.", "r²SCAN puts the filled 5f levels of plutonium too high and the empty ones too low, so the real gap may be much wider than r²SCAN's.", "r²SCAN+rVV10 can choose the wrong magnetic order, or give one to a crystal that really has none."], "caution": "The crystal's structure or ground state is in some doubt; see the notes after the results.", "structure": {"cell": {"a": 4.188, "b": 17.796, "c": 12.817}, "sites": [["Ba", "4a", 0, 0.1092, 0], ["Ba", "4a", 0, 0.1283, 0.3767], ["Cd", "4a", 0, 0.4556, 0.2368], ["Pu", "4a", 0, 0.2078, 0.672], ["S", "4a", 0, 0.0578, 0.6297], ["S", "4a", 0, 0.2859, 0.036], ["S", "4a", 0, 0.3069, 0.3104], ["S", "4a", 0, 0.3551, 0.6848], ["S", "4a", 0, 0.4957, 0.915]], "relaxed_in": "r²SCAN+rVV10", "starting_structure": "a calculated one from the Alexandria database"}, "values": {"band_gap_eV": 1.52, "gap_type": "indirect", "valence_top_at": "Γ", "conduction_bottom_at": "zone-boundary point k = (0.5, 0.5, 0)", "least_direct_gap_eV": 1.58, "least_direct_gap_at": "zone-boundary point k = (0.5, 0.5, 0)", "band_gap_with_spin_orbit_eV": null}, "ground_state": {"method": "r²SCAN+rVV10", "program": "dft", "energy_above_hull_meV_per_atom": 3, "band_gap_eV": 0.67, "band_gap_with_spin_orbit_eV": 0.47, "magnetic_order": "ferromagnetic"}, "notes_on_the_results": {"notes": ["Both edges belong to the majority spin.", "The remaining notes are on the crystal's structure and ground state.", "The ground state's moments on plutonium are the spins alone, without the orbital moments that spin–orbit coupling brings. The real moments on plutonium, and their order, may be quite different, or they may vanish."]}, "run_times": {"this_property": ["HSE06 single point with band energies (18 atoms, 20 k-points, bands at 5 k-points, spin-polarised): 10 min on 16 vCPUs (AMD EPYC).", "HSE06 single point with band energies (18 atoms, 20 k-points, bands at 5 k-points, spin-polarised): 14 min on 32 vCPUs (Intel Xeon).", "PBEsol+U single point, 2 runs (18 atoms, 10 k-points, spin-polarised): 60 s to 6.7 min each on 4 vCPUs (Intel Xeon).", "PBEsol+U search for the lowest filling of the orbitals (18 atoms, 10 k-points, spin-polarised, light settings): 7.4 min on 4 vCPUs (Intel Xeon).", "Together these used 11 vCPU-hours."]}}